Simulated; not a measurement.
{"formula": "Rb4Te2S5", "space_group": "Cm", "property": "effective masses", "method": {"name": "r²SCAN+rVV10 without spin–orbit coupling or phonons, as the bare bands' conductivity masses, averaged over each edge's carriers at 300 K", "program": "The DFT code and BoltzTraP2 26.3.1", "known_error": "We have no test on bands as narrow as its holes', whose masses depend strongly on the functional, and whose real carriers often hop as small polarons, while in our tests the electrons' masses of 12 semiconductors were 8% off HSE06's."}, "notes": ["A carrier's mass is the harmonic mean over directions.", "The distance to the next band is the least at one k-point, among the states within 0.1 eV of the edge.", "Spin–orbit coupling on its heavy atoms can change the masses markedly.", "Values are capped at 50 mₑ. A heavier mass is only rough, and the interpolation's noise can make it far too light.", "Coordinates of k are in the reciprocal axes of the conventional cell.", "The remaining notes are on the crystal's structure and ground state.", "The gap in r²SCAN+rVV10 is typically 20 to 30% too narrow, by our tests."], "values": {"electron_mass_mₑ": 0.81, "electron_masses_by_direction_mₑ": {"along b": 0.44, "normal to the bc plane": 0.81, "along c": 4.8}, "electron_density_of_states_mass_mₑ": 1.1, "effective_density_of_conduction_states_at_300_K_per_cm3": 2.7e+19, "conduction_bottom_at": "zone-boundary point k = (1, 0, 0)", "distance_to_the_next_conduction_band_eV": 0.42, "hole_mass_mₑ": 14, "hole_masses_by_direction_mₑ": {"along b": 6.9, "at 3° from the normal to the bc plane": 17, "at 3° from c": "over 50"}, "hole_density_of_states_mass_mₑ": 13, "effective_density_of_valence_states_at_300_K_per_cm3": 1.2e+21, "valence_top_at": "near k = (0, 0.43, 0.5)", "distance_to_the_next_valence_band_eV": 0.78}, "structure": {"cell": {"a": 11.038, "b": 7.606, "c": 9.058, "beta": 100.9}, "sites": [["Rb", "2a", 0, 0, 0], ["Rb", "2a", 0.0568, 0, 0.5945], ["Rb", "2a", 0.313, 0, 0.3609], ["Rb", "2a", 0.6036, 0, 0.7007], ["Te", "2a", 0.3322, 0, 0.8711], ["Te", "2a", 0.6842, 0, 0.2989], ["S", "2a", 0.7195, 0, 0.0558], ["S", "4b", 0.0519, 0.2586, 0.3091], ["S", "4b", 0.3435, 0.2402, 0.7021]], "relaxed_in": "r²SCAN+rVV10", "starting_structure": "a calculated one from the Alexandria database"}, "ground_state": {"method": "r²SCAN+rVV10", "program": "dft", "energy_above_hull_meV_per_atom": 62, "magnetic_order": "none"}, "notes_on_the_results": {"notes": ["Holes, whose edge lies at a point near k = (0, 0.43, 0.5): 6.87 mₑ along b, 17.1 at 3° from the normal to the bc plane and 61 at 3° from c, with a harmonic mean of 13.6. Their density-of-states mass, with all bands and valleys, is 13.5 mₑ. At the edge's own wavevector, the next band lies 1.12 eV lower. Among the states within 0.1 eV of the edge, that vertical distance falls to about 0.78 eV."]}, "run_times": {"this_property": ["r²SCAN+rVV10 single point with band energies, 5 runs (11 atoms, 30 k-points): from 15 s (bands at 46 k-points) to 66 s (bands at 320 k-points) on 16 vCPUs (Intel Xeon), summing to 2.6 min.", "r²SCAN+rVV10 single point with band energies (11 atoms, 30 k-points, bands at 1 k-point): 17 s on 4 vCPUs (Intel Xeon).", "BoltzTraP2, band interpolation and Boltzmann transport (11 atoms, 2 bands, 504 irreducible k-points): 4 s on 4 vCPUs (AMD EPYC).", "Together these used 44 vCPU-minutes."]}}